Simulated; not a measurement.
{"formula": "La2RhCu3", "space_group": "Pmm2", "property": "plasma frequency and Fermi velocity", "method": {"name": "r²SCAN", "program": "The DFT code and BoltzTraP2 26.3.1", "known_error": "In our tests on 28 metals, its plasma frequencies missed the measured ones by 13% in the median and were mostly too high, most of all in the magnets Fe and FeSn, at 1.7 and 2.6 times the measured."}, "notes": ["BoltzTraP2 interpolated the bands from 720 irreducible k-points. The sums over the Fermi surface are at 300 K, without spin–orbit coupling. The plasma frequency is Drude's, unscreened. All electrons are taken to have one mean free path λ, which isn't calculated. Correlations that make electrons heavier are left out."], "values": {"plasma_frequency_eV": 3.36, "rms_fermi_velocity_1e5_m_per_s": 3.73, "resistivity_times_mean_free_path_1e-16_ohm_m2": 17.8, "lowest_plasma_frequency_eV": 2.9, "highest_plasma_frequency_eV": 3.82, "resistivity_times_mean_free_path_along_best_axis_1e-16_ohm_m2": 14.4, "resistivity_times_mean_free_path_along_worst_axis_1e-16_ohm_m2": 21.4}, "structure": {"cell": {"a": 3.954, "b": 4.25, "c": 7.456}, "sites": [["La", "1a", 0, 0, 0], ["La", "1b", 0, 0.5, 0.4721], ["Rh", "1c", 0.5, 0, 0.323], ["Cu", "1c", 0.5, 0, 0.6595], ["Cu", "1d", 0.5, 0.5, 0.1426], ["Cu", "1d", 0.5, 0.5, 0.8178]], "relaxed_in": "r²SCAN", "starting_structure": "a calculated one from the Alexandria database"}, "ground_state": {"method": "r²SCAN", "program": "dft", "energy_above_hull_meV_per_atom": 41, "magnetic_order": "none"}, "notes_on_the_results": {"notes": ["The plasma frequency is 3.82 eV along b, 3.29 along a and 2.90 along c, with a root mean square of 3.36. On their own k-mesh, these sums have 0.65 states per eV and atom at the Fermi level.", "The resistivity times λ is 14.4 × 10⁻¹⁶ Ω m² along b, 19.0 along a and 21.4 along c, with a harmonic mean of 17.8."]}, "run_times": {"this_property": ["r²SCAN single point with band energies (6 atoms, 336 k-points, bands at 115 k-points): 27 s on 4 vCPUs (AMD EPYC).", "r²SCAN single point with band energies, 4 runs (6 atoms, 336 k-points): from 12 s (bands at 276 k-points) to 19 s (bands at 720 k-points) on 16 vCPUs (AMD EPYC), summing to 60 s.", "BoltzTraP2, band interpolation and Boltzmann transport, 3 runs (6 atoms, 6 bands): from 4 s (115 irreducible k-points) to 6 s (720 irreducible k-points) on 4 vCPUs (AMD EPYC), summing to 14 s.", "Together these used 19 vCPU-minutes."]}}